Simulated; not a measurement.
{"formula": "NaNpTe2O8", "space_group": "P-1", "property": "refractive index and optical absorption", "method": {"name": "r²SCAN by independent particles, moved to HSE06's gap, without excitons, local fields, phonons or spin–orbit coupling", "program": "dft", "known_error": "In our tests on 54 crystals with direct gaps over 1.2 eV, it missed the refractive index measured below the gap by 3% on average, while Abbe numbers were about a quarter too high, and absorption near the edge was often only half the measured."}, "notes": ["The onsets share the error of HSE06's gap. In our three tests on gaps that end in an empty f level, HSE06 without spin–orbit coupling lay 0 to 1.1 eV above the measured optical gap.", "Coordinates of k are in the reciprocal axes of the conventional cell.", "The remaining notes are on the crystal's structure and ground state.", "Where empty 5f levels set the gap, that in r²SCAN can be far narrower than a hybrid functional's, and we haven't tested it against measurement."], "caution": "Some of these results are doubtful; see the notes after them.", "values": {"refractive_index_at_long_wavelengths": 2.12, "electronic_permittivity": 4.5, "refractive_index_at_589_nm": 2.27, "refractive_index_at_589_nm_by_polarisation": {"at 26° from b": 2.05, "at 37° from c": 2.13, "at 46° from a": 2.58}, "birefringence_at_long_wavelengths": 0.396, "birefringence_at_589_nm": 0.534, "abbe_number": null, "onset_of_direct_absorption_at_1_per_μm_eV": 2.44, "onset_above_band_gap_eV": 0.19, "onset_of_direct_absorption_at_10_per_μm_eV": 2.84, "direct_absorption_at_589_nm_per_μm": 0, "efficiency_of_an_ideal_solar_cell_0.5_μm_thick_by_direct_absorption_percent": 11.8}, "structure": {"cell": {"a": 5.237, "b": 5.119, "c": 7.1, "alpha": 82.67, "beta": 86.62, "gamma": 86.58}, "sites": [["Na", "1a", 0, 0, 0], ["Np", "1b", 0, 0, 0.5], ["Te", "2i", 0.4715, 0.4621, 0.2263], ["O", "2i", 0.0784, 0.2174, 0.6669], ["O", "2i", 0.2346, 0.1984, 0.2472], ["O", "2i", 0.3072, 0.7577, 0.5806], ["O", "2i", 0.3053, 0.6563, 0.9692]], "relaxed_in": "r²SCAN", "starting_structure": "a calculated one from the Alexandria database"}, "ground_state": {"method": "r²SCAN", "program": "dft", "energy_above_hull_meV_per_atom": 82, "magnetic_order": "none"}, "notes_on_the_results": {"notes": ["Every transition is moved up by 1.40 eV, which makes the least direct gap 2.25 eV, as in HSE06. That is also its band gap, to within 0.02 eV.", "The transition across r²SCAN's least direct gap, at the zone-boundary point k = (0, 0.5, 0.5), is forbidden or nearly so: its Kane energy 2|p|²/m is under 0.01 eV. No transition at that point up to 3.0 eV higher has a mean Kane energy of 1 eV.", "Some polarisation reaches 1 per μm at 2.32 eV, and at 2.72 eV all of them do, a spread of 0.41 eV. The first polarisation lies at 34° from c and the last at 44° from b, 35° apart. In between, the strongest absorption falls back to 0.96 per μm, at 2.61 eV.", "Up to 9 eV, the mean ε₂, smoothed by 0.1 eV, has 5 peaks, of which the lowest in energy and the most prominent are 1.5 at 2.9 eV, 3.3 at 4.7 eV, 3.4 at 6.5 eV and 4.4 at 8.1 eV.", "The mean index rises by 0.1502 from 656 to 486 nm, for an Abbe number of 8.4, which doesn't count, since the crystal absorbs at or near those wavelengths.", "Sunlight (AM1.5G) offers 9.9 mA/cm² above the band gap of 2.24 eV, of which a film 500 nm thick on a mirror, with no reflection at its front, absorbs 6.6. With only the radiative loss of a perfect absorber with that gap, a film's efficiency would be 11.8%. That is as uncertain as the absorption near the edge.", "The shift exceeds the gap that it corrects, so the strength of the absorption near the edge is uncertain. Local fields, which are strong in a molecule or a molecular ion, would lower the index most along its bonds, and can halve the birefringence. With an empty 5f shell, the real absorption can begin far under HSE06's gap. UO₃'s begins about 1 eV under it (Wei et al., Chem. Sci. 16, 6744, 2025), and uranyl salts absorb from 2.5 eV (Skrodzki et al., Sci. Rep. 8, 11629, 2018), though our HSE06 gives UO₂F₂ a gap of 5.0 eV. If p, d or f levels of Np and Te form a band edge, spin–orbit coupling mixes them, which can brighten a weak or forbidden transition, though not one that parity forbids, and can shrink the spread between polarisations. r²SCAN misplaces the f levels of Np, so the transitions from or to them are unreliable.", "Spin–orbit coupling, which is left out, narrows the least direct gap by 0.18 eV, and may move the onsets by as much. The absorption at 589 nm could then be much stronger."]}, "run_times": {"this_property": ["HSE06 single point with band energies (12 atoms, 90 k-points, bands at 8 k-points): 5.1 min on 16 vCPUs (Intel Xeon).", "r²SCAN single point with independent-particle optics, 2 runs (12 atoms, 192 k-points): 22 s (1 k-point for the optics, 29 empty bands) and 3.4 min (52 empty bands, k·p interpolation between the k-points) on 16 vCPUs (Intel Xeon).", "Together these used 2.4 vCPU-hours."]}}